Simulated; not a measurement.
{"formula": "ZrTe4", "space_group": "P4/mcc", "property": "electron–phonon coupling and superconductivity", "method": {"name": "Harmonic phonons and their coupling to the electrons by linear response in PBEsol, with spin–orbit coupling, and then the isotropic Eliashberg equations, with an assumed μ* of 0.13, the conventional value (arXiv:cond-mat/9604124), which we take at the phonons' root mean square energy", "program": "dft", "known_error": "In our tests on 11 heavy superconductors it gave 0.4 to 3.4 times the measured transition temperatures, and typically 0.8 times."}, "notes": ["The mesh of phonons stands for a supercell 12 Å wide. The electrons' smearing of 0.4 eV, with which the phonons were calculated, can hide a weak charge-density wave. For the sums over the Fermi surface, the phonons and their coupling were interpolated onto a much denser mesh.", "A transition temperature of zero means that none was found down to 0.1 K.", "It's in PBEsol since we don't run r²SCAN's linear response with spin–orbit coupling."], "caution": "Some of these results are doubtful; see the notes after them.", "values": {"electron_phonon_coupling_lambda": 0.28, "lambda_by_the_element_that_moves": {"Zr": 0.07, "Te": 0.21}, "three_lowest_branches_share_of_lambda_percent": 26, "most_strongly_coupled_share_of_the_zone_that_gives_half_of_lambda_percent": 28, "superconducting_temperature_K": 0.0, "superconducting_temperature_at_other_mu_star_K": {"0.10": 0, "0.16": 0}, "superconducting_temperature_anisotropic_K": 0.0, "sommerfeld_coefficient_with_phonon_enhancement_mJ_per_K2_per_mol_of_formula_units": 4.6, "states_of_both_spins_at_fermi_level_per_eV_per_atom": 0.31, "plasma_energy_eV": 2.2, "root_mean_square_fermi_speed_1e6_m_per_s": 0.44, "coupling_weighted_logarithmic_mean_phonon_energy_meV": 11, "coupling_weighted_root_mean_square_phonon_energy_meV": 14, "lambda_times_mean_square_phonon_energy_meV2": 53, "phonon_energy_below_which_half_of_lambda_lies_meV": 13, "highest_phonon_energy_meV": 28}, "structure": {"cell": {"a": 6.582, "c": 7.273}, "sites": [["Zr", "2a", 0, 0, 0.25], ["Te", "8m", 0.141, 0.3336, 0]], "relaxed_in": "r²SCAN+rVV10", "starting_structure": "a calculated one, made by putting other elements into a structure from the Materials Project or the Crystallography Open Database and relaxing it with the learned potential PET-OMat"}, "ground_state": {"method": "r²SCAN+rVV10", "program": "dft", "energy_above_hull_meV_per_atom": 19, "magnetic_order": "none"}, "notes_on_the_results": {"notes": ["The values aren't for the structure given, but for the one to which it relaxes again in PBEsol without dispersion forces or spin–orbit coupling, where its volume is 4.7% smaller.", "With an eighth of the points on the mesh for the Fermi surface, λ comes out 1% higher. The density of states on the mesh for the Fermi surface is 3% below the converged one, so λ is probably about as much too low. The figure that is given for the states at the Fermi level is the converged one, and not the mesh's. The phonons' own mesh wasn't refined. At q = (0, 0, 0.5), q = (0.5, 0, 0) and q = (0.5, 0.5, 0.5) in the reciprocal axes of the cell that is given, where a distortion would double the primitive cell, the phonons are merely interpolated, so an instability there could be missed."]}, "run_times": {"this_property": ["PBEsol single point, 2 runs (10 atoms): 7 s (36 k-points) and 22 s (288 k-points) on 4 vCPUs (Intel Xeon).", "PBEsol relaxation (10 atoms, 128 k-points, 8 steps): 31 s on 4 vCPUs (Intel Xeon).", "PBEsol+SOC DFPT electron–phonon coupling with its ground state, Boltzmann resistivity and Eliashberg equations (10 atoms, 108 k-points, 4-point q-mesh, 2,048-point fine k- and q-mesh): 2.2 h on 60 vCPUs (Intel Xeon).", "Together these used 130 vCPU-hours."]}}